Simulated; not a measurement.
{"formula": "LuCu5", "space_group": "F-43m", "property": "orbital make-up of the electronic states", "method": {"name": "r²SCAN, with Löwdin's projections of the states", "program": "our DFT code", "known_error": "In our tests on 61 crystals, our DFT code and VASP agreed within 0.05 eV on a centre and 1 point on a share nine times in ten, but another choice of orbitals often changes a share by 10 to 60% of itself, and typically moves a centre by 0.1 eV, or by 0.3 for an early metal's d and 0.7 for a metal's p."}, "notes": ["Our DFT code projects the states on free atoms' orbitals, made orthogonal by Löwdin's method, and our own script averages over energy, so counts and shares are approximate.", "A shell's centre is the mean energy of the middle 80% of its filled states, over all its element's atoms, and its marks are the means around their 10% and 90% points. Its count includes its share of the bonds, so a formally empty shell has one too.", "Energies are from the Fermi level, and states are counted down to −12 eV, or −17 for Lu 5d. A shell may have gaps between its marks, so its centre is a mean and needn't be a level. Weight in a distant band can pull a mark far out, and the centre too.", "Densities of states are of both spins, and are converged to about 5%, except beside narrow peaks and in dips. Those at the Fermi level are averaged over about 0.1 eV, so beside a steep edge they take in its tail.", "The d shell of Lu is wide enough to take in part of the neighbours' states, so its weight in the filled states and at the Fermi level can be too high.", "r²SCAN puts Lu's filled 4f levels too high, so their centre is too shallow.", "These states are calculated without spin–orbit coupling, which would split Lu 4f."], "caution": "Some of these results are doubtful; see the notes after them.", "values": {"filled_shells": {"Lu 5d": {"electrons_per_atom": 2.6, "centre_eV": -2.9, "lower_mark_eV": -5.7, "upper_mark_eV": -0.2}, "Lu 4f": {"electrons_per_atom": 14.0, "centre_eV": -4.72, "lower_mark_eV": -4.8, "upper_mark_eV": -4.5}, "Cu 3d": {"electrons_per_atom": 9.7, "centre_eV": -3.16, "lower_mark_eV": -4.5, "upper_mark_eV": -2.1}}, "states_at_the_fermi_level_per_eV_per_atom": 0.54, "mean_states_per_eV_per_atom_in_ranges_from_the_fermi_level": {"−1.5 to 0 eV": 0.34, "−0.3 to 0 eV": 0.54, "0 to 0.3 eV": 0.43, "0 to 1.5 eV": 0.24}, "shares_at_the_fermi_level_percent": {"Lu 5d": 31, "Cu 3d": 23, "the rest": 46}, "states_at_the_fermi_level_per_eV_per_atom_of_its_element": {"Lu 5d": 1.01, "Lu 4f": 0.003, "Cu 3d": 0.15}}, "structure": {"cell": {"a": 6.906}, "sites": [["Lu", "4a", 0, 0, 0], ["Cu", "4c", 0.25, 0.25, 0.25], ["Cu", "16e", 0.624, 0.624, 0.624]], "relaxed_in": "r²SCAN", "starting_structure": "a calculated one from the Materials Project"}, "ground_state": {"method": "r²SCAN", "program": "our DFT code", "energy_above_hull_meV_per_atom": 0, "magnetic_order": "none"}, "notes_on_the_results": {"notes": ["Within 1.5 eV of the Fermi level the density of states, per eV and atom and averaged over about 0.1 eV, is highest (0.56) at −0.20 eV. It stays above half of that from −0.68 to +0.68 eV. Within 1.5 eV of the Fermi level it is lowest (0.045) at +1.25 eV.", "The rest of the states lies in shells that aren't named, such as most elements' outer s, or in no orbital, as between the atoms. At the Fermi level it is so large that the named shells are a poor description. Most metals' empty p shells aren't projected on, so their neighbours' counts and shares take in part of that weight.", "The remaining notes are on the crystal's structure and ground state.", "An estimate puts this formula's other structure higher. It rests on a stored DFT result in VASP's r²SCAN, shifted by a fit to the scale of our DFT code's r²SCAN. Only the shift depends on a structure that a learned potential relaxed."]}, "run_times": {"this_property": ["Our DFT code, r²SCAN single point with density of states (6 atoms, 9×9×9 k-mesh, 17×17×17 k-mesh for the density of states): 29 s on 4 vCPUs (AMD EPYC)."]}}